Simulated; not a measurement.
{"formula": "Ti3Sn", "space_group": "I4/mmm", "property": "relaxed structure and formation energy", "method": {"name": "r²SCAN", "program": "dft", "known_error": "On alloys and other crystals with few anions or none in our tests, it missed measured formation enthalpies by 0.05 eV per atom and volumes by 1.5% on average. Its competing phases and elements may have used any of our builds. Put on one zero, their energies agreed within 0.13 meV per atom in nine of ten, but about one magnetic run in fifty ended in another state."}, "notes": ["A learned potential took the relaxation's first steps, and DFT finished it. No distortion of lower symmetry was looked for, except any that an order of spins or orbitals brings, so the crystal may be unstable against one.", "The values with spin–orbit coupling rest on a further run, with no atom moved and the spins started along c. All the others leave it out.", "The hull is built from a list of measured and predicted phases of these elements, in the same method. Most of those were relaxed by a learned potential and then loosely by DFT, which in a few left the potential's cell as it was.", "In our tests the cohesive energies of 22 transition metals missed by 0.4 eV per atom on average, and a compound carries its elements' errors in proportion.", "The states at the Fermi level are averaged over about 0.1 eV.", "A label such as Ti1 counts that element's sites, in the structure's order.", "The formation energy is relative to ω-Ti (lower in r²SCAN than its usual form) and grey Sn.", "r²SCAN puts grey tin, the reference for Sn, about 0.1 eV per atom too far below white tin, the metal (against the real difference in Mehl et al., arXiv:2010.07168). So a metal's formation energy can be about 0.1 eV too high for each Sn atom, as our fit to measured intermetallics also finds, with a wide scatter. That changes its energy above the hull only where elemental Sn is a competing phase.", "r²SCAN can give a metal moments that are too large, or that the real one lacks, and can choose the wrong order."], "caution": "Some of these results are doubtful; see the notes after them.", "structure": {"cell": {"a": 4.055, "c": 8.842}, "sites": [["Ti", "2a", 0, 0, 0], ["Ti", "4d", 0, 0.5, 0.25], ["Sn", "2b", 0, 0, 0.5]], "relaxed_in": "r²SCAN", "before_relaxation": {"source": "a calculated one from the Open Quantum Materials Database", "space_group": "I4/mmm", "cell": {"a": 4.036, "c": 8.79}, "sites": [["Ti", "2a", 0, 0, 0], ["Ti", "4d", 0, 0.5, 0.25], ["Sn", "2b", 0, 0, 0.5]]}}, "values": {"formation_energy_eV_per_atom": -0.317, "energy_above_hull_meV_per_atom": 27, "cohesive_energy_eV_per_atom": 4.65, "band_gap_eV": 0.0, "states_at_fermi_level_per_eV_per_atom": 0.64, "unenhanced_sommerfeld_coefficient_mJ_per_K2_per_mol_of_atoms": 1.52, "density_g_per_cm3": 5.99, "volume_Å3_per_atom": 18.17, "magnetic_order": "antiferromagnetic", "kind_of_order_is_decided_in_this_method": true, "net_moment_μB_per_formula_unit": 0.0, "formation_energy_with_spin_orbit_eV_per_atom": -0.317, "band_gap_with_spin_orbit_eV": 0.0, "states_at_fermi_level_with_spin_orbit_per_eV_per_atom": 0.65, "dimensions_of_bonding": 3, "is_polar": false, "nearest_neighbours_Å": {"Ti–Sn": 2.87, "Ti–Ti": 2.87}, "neighbours": {"Ti1": "4 Sn at 2.87 Å and 8 Ti at 3.00 Å [cuboctahedron]", "Ti2": "8 Ti (4 at 2.87 and 4 at 3.00 Å) and 4 Sn at 3.00 Å [cuboctahedron]", "Sn": "12 Ti (4 at 2.87 and 8 at 3.00 Å) [cuboctahedron]"}, "lowest_mixture_of_other_formulas": [{"formula": "Ti5Sn", "space_group": "Cmmm", "share_of_atoms": 0.5, "formation_energy_eV_per_atom": -0.209, "structure_is_from": "Alexandria"}, {"formula": "Ti2Sn", "space_group": "P6_3/mmc", "share_of_atoms": 0.5, "formation_energy_eV_per_atom": -0.382, "structure_is_from": "the Materials Project"}], "energy_above_that_mixture_meV_per_atom": -21}, "measured": ["Measured on Ti3Sn (P63/mmc): density 6 g/cm³."], "notes_on_the_results": {"notes": ["The crystal lies 27 meV per atom above another structure of this formula, one built by analogy in space group Pm-3n. That structure has a formation energy of −0.344 eV per atom and 18.3 Å³ per atom, and is listed with 8 atoms in its primitive cell. On its own mesh of k-points, that structure's gap is zero in r²SCAN.", "Another structure of this formula, one from the Materials Project in space group Cmcm, lies 13 meV per atom below the crystal.", "In its magnetic order, a distortion strains the crystal by up to 0.5% and shifts atoms by up to 0.01 Å, which is averaged out in the structure that is given."]}, "run_times": {"relaxation_and_ground_state": ["The learned potential PET-MAD, first guess at the structure, which DFT may not use (4 atoms): 16 s on 4 vCPUs (Intel Xeon).", "r²SCAN single point, 8 runs: from 5 s (4 atoms, 600 k-points, light settings) to 30 s (8 atoms, 300 k-points, spin-polarised, light settings) on 4 vCPUs (Intel Xeon), summing to 2.2 min.", "r²SCAN single point, 4 runs (8 atoms, spin-polarised): from 8 s (300 k-points, light settings) to 54 s (1,600 k-points) on 16 vCPUs (Intel Xeon), summing to 94 s.", "r²SCAN relaxation (4 atoms, 600 k-points, spin-polarised, 4 steps): 18 s on 4 vCPUs (Intel Xeon).", "r²SCAN relaxation, 2 runs (spin-polarised): 13 s (8 atoms, 288 k-points, 5 steps) and 26 s (4 atoms, 3,200 k-points, 4 steps) on 16 vCPUs.", "r²SCAN single point with band energies (8 atoms, 1,600 k-points, bands at 432 k-points, spin-polarised): 38 s on 16 vCPUs (AMD EPYC).", "r²SCAN single point with density of states (8 atoms, 147 k-points, 1,176-point k-mesh for the density of states, spin-polarised): 13 s on 16 vCPUs (Intel Xeon).", "r²SCAN+SOC single point with density of states (8 atoms, 147 k-points, 1,176-point k-mesh for the density of states): 34 s on 16 vCPUs (AMD EPYC).", "Together these used 69 vCPU-minutes."]}}